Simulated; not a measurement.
{"formula": "Li6CdIn", "space_group": "Amm2", "property": "relaxed structure and formation energy", "method": {"name": "r²SCAN", "program": "dft", "known_error": "On alloys and other crystals with few anions or none in our tests, it missed measured formation enthalpies by 0.05 eV per atom and volumes by 1.5% on average. Its competing phases and elements may have used any of our builds. Put on one zero, their energies agreed within 0.13 meV per atom in nine of ten, but about one magnetic run in fifty ended in another state."}, "notes": ["A learned potential took the relaxation's first steps, and DFT finished it. No distortion of lower symmetry was looked for, except any that an order of spins or orbitals brings, so the crystal may be unstable against one.", "The hull is built from a list of measured and predicted phases of these elements, in the same method. Most of those were relaxed by a learned potential and then loosely by DFT, which in a few left the potential's cell as it was.", "The states at the Fermi level are averaged over about 0.1 eV.", "A label such as Li1 counts that element's sites, in the structure's order.", "The formation energy is relative to bcc Li, hcp Cd and tetragonal In.", "Our list of phases has no other structure of this formula, so none was compared."], "values": {"formation_energy_eV_per_atom": -0.223, "energy_above_hull_meV_per_atom": 13, "cohesive_energy_eV_per_atom": 1.84, "band_gap_eV": 0.0, "states_at_fermi_level_per_eV_per_atom": 0.3, "unenhanced_sommerfeld_coefficient_mJ_per_K2_per_mol_of_atoms": 0.7, "density_g_per_cm3": 3.05, "volume_Å3_per_atom": 18.28, "magnetic_order": "none", "dimensions_of_bonding": 3, "is_polar": true, "nearest_neighbours_Å": {"Li–Li": 2.71, "Li–Cd": 2.82, "Li–In": 2.84}, "neighbours": {"Li1": "8 Li (2 at 2.71, 4 at 2.87 and 2 at 3.06 Å), 2 In at 3.15 Å and 2 Cd at 3.29 Å", "Li2": "8 Li (2 at 2.76, 4 at 2.84 and 2 at 3.00 Å), 2 Cd at 3.24 Å and 2 In at 3.28 Å", "Li3": "7 Li at 2.71 to 3.28 Å, 2 Cd at 2.82 and 2.94 Å and 2 In at 2.91 Å", "Li4": "10 Li at 2.76 to 3.42 Å, 2 In at 2.84 and 2.91 Å and 2 Cd at 2.90 Å", "Cd": "12 Li at 2.82 to 3.29 Å and 2 In at 3.28 Å", "In": "12 Li at 2.84 to 3.28 Å and 2 Cd at 3.28 Å"}, "lowest_mixture_of_other_formulas": [{"formula": "Li13In3", "space_group": "Fd-3m", "share_of_atoms": 0.667, "formation_energy_eV_per_atom": -0.245, "structure_is_from": "the Materials Project"}, {"formula": "Li5Cd4", "space_group": "P-3m1", "share_of_atoms": 0.188, "formation_energy_eV_per_atom": -0.244, "structure_is_from": "Alexandria"}, {"formula": "Li5Cd2", "space_group": "C2/m", "share_of_atoms": 0.146, "formation_energy_eV_per_atom": -0.187, "structure_is_from": "Alexandria"}], "energy_above_that_mixture_meV_per_atom": 13}, "structure": {"cell": {"a": 4.724, "b": 6.534, "c": 9.474}, "sites": [["Li", "2a", 0, 0, 0], ["Li", "2b", 0.5, 0, 0.3071], ["Li", "4d", 0, 0.2386, 0.2776], ["Li", "4e", 0.5, 0.2428, 0.0381], ["Cd", "2a", 0, 0, 0.5406], ["In", "2b", 0.5, 0, 0.7801]], "relaxed_in": "r²SCAN", "before_relaxation": {"source": "a calculated one from the Alexandria database", "space_group": "Amm2", "cell": {"a": 4.673, "b": 6.711, "c": 9.341}, "sites": [["Li", "2a", 0, 0, 0], ["Li", "2b", 0.5, 0, 0.2998], ["Li", "4d", 0, 0.2368, 0.2726], ["Li", "4e", 0.5, 0.2413, 0.0344], ["Cd", "2a", 0, 0, 0.5337], ["In", "2b", 0.5, 0, 0.7775]]}}, "notes_on_the_results": {"notes": ["The relaxed crystal is itself among the listed phases, one from Alexandria.", "No moments survive from a start with parallel spins."]}, "run_times": {"relaxation_and_ground_state": ["The learned potential PET-MAD, first guess at the structure, which DFT may not use (8 atoms): 16 s on 4 vCPUs (AMD EPYC).", "r²SCAN single point, 4 runs (8 atoms): from 12 s (216 k-points, light settings) to 18 s (216 k-points, spin-polarised, light settings) on 4 vCPUs (Intel Xeon), summing to 65 s.", "r²SCAN relaxation, 2 runs (8 atoms): 9 s (648 k-points, 4 steps) and 11 s (240 k-points, 6 steps) on 16 vCPUs (Intel Xeon).", "r²SCAN single point with band energies (8 atoms, 288 k-points, bands at 250 k-points): 15 s on 16 vCPUs (Intel Xeon).", "Together these used 15 vCPU-minutes."]}}